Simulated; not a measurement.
{"formula": "Sr3La3Zn2RuO12", "space_group": "Cm", "property": "band gap and magnetic moments under pressure", "method": {"name": "r²SCAN, from cells of slightly less and more volume with the shape and atoms relaxed, at 0 K", "program": "dft", "known_error": "In our tests of r²SCAN on nine mostly stiff crystals without moments, the gap's dE/d ln V was on average 1.0 eV from the measured one and its dE/dP 7 meV per GPa, though a soft crystal's error per GPa can be many times that, and those tests say nothing of a magnet's slopes."}, "notes": ["The remaining notes are on the crystal's structure and ground state.", "r²SCAN can choose the wrong magnetic order, or give one to a crystal that really has none."], "caution": "Some of these results are doubtful; see the notes after them.", "values": {"gap_slope_with_pressure_meV_per_GPa": null, "gap_slope_with_log_volume_eV": null, "least_direct_gap_slope_with_log_volume_eV": null, "log_moment_slope_with_log_volume": null, "hydrostatic_bulk_modulus_GPa": null}, "structure": {"cell": {"a": 12.683, "b": 5.532, "c": 10.441, "beta": 127.2}, "sites": [["Sr", "2a", 0, 0, 0], ["Sr", "2a", 0.0498, 0, 0.6666], ["Sr", "2a", 0.3349, 0, 0.6617], ["La", "2a", 0.3743, 0, 0.3084], ["La", "2a", 0.6559, 0, 0.3139], ["La", "2a", 0.7253, 0, 0.0074], ["Zn", "2a", 0.0347, 0, 0.3291], ["Zn", "2a", 0.3624, 0, 0.9933], ["Ru", "2a", 0.6886, 0, 0.6606], ["O", "2a", 0.1939, 0, 0.0086], ["O", "2a", 0.2089, 0, 0.3421], ["O", "2a", 0.5385, 0, 0.6763], ["O", "2a", 0.541, 0, 0.0023], ["O", "2a", 0.8298, 0, 0.3047], ["O", "2a", 0.8376, 0, 0.6429], ["O", "4b", 0.0975, 0.257, 0.4953], ["O", "4b", 0.2731, 0.2547, 0.8226], ["O", "4b", 0.4434, 0.2484, 0.1646]], "relaxed_in": "r²SCAN", "starting_structure": "a calculated one from the Materials Project"}, "ground_state": {"method": "r²SCAN", "program": "dft", "energy_above_hull_meV_per_atom": 18, "band_gap_eV": 0.79, "magnetic_order": "antiferromagnetic"}, "notes_on_the_results": {"notes": ["The atoms move on by up to 0.10 Å once they are relaxed more tightly, even with no strain, so the numbers that follow may be far off, and don't count as results. With 2% less and more volume (steps of 0.02 in ln V), and the shape and atoms relaxed, in the same magnetic order, the pressure changes by +2.70 and −2.30 GPa, which is a bulk modulus of 125 GPa. Each 1% of volume changes a by 0.29%, b by 0.40% and c by 0.28%, and the angles too. The r²SCAN gap changes by −98 meV when squeezed and by +104 meV when stretched, so dE/d ln V is 5.05 eV and dE/dP is −40.4 meV per GPa. The least direct gap changes by −90 meV when squeezed and by +98 meV when stretched, so its dE/d ln V is 4.71 eV and its dE/dP is −37.7 meV per GPa. The integral of the spin density's size, which is 0.15 μB per atom, changes by −0.22% when squeezed and by +0.21% when stretched, so d ln m/d ln V is 0.11.", "Its elastic constants didn't settle whether the structure is mechanically stable, and these results are for it with its symmetry kept.", "The remaining notes are on the crystal's structure and ground state.", "Without a U, the gap in r²SCAN of a compound with moments on an open d shell can be several times too narrow.", "The ground state leaves out spin–orbit coupling, which is strong on Ru, and can change or remove the moments, and with them the order and any gap."]}, "run_times": {"this_property": ["r²SCAN relaxation in a fixed cell, 11 runs (42 atoms, 84 k-points, spin-polarised): from 2.3 min (4 steps) to 4.5 min (8 steps) on 16 vCPUs (AMD EPYC), summing to 41 min.", "r²SCAN single point with band energies, 3 runs (42 atoms, 84 k-points, bands at 79 k-points, spin-polarised): 2.5 to 3.5 min each on 16 vCPUs (AMD EPYC), summing to 8.9 min.", "Together these used 13 vCPU-hours."]}}